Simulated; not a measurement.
{"material": "Rh(111) on HfO₂(001) (tetragonal zirconia structure)", "family": "metal films on oxides and halides", "design": {"metal": "Rh(111)", "substrate": "t-HfO2(001)"}, "interface": "Rh(111) on HfO₂(001) (tetragonal zirconia structure)", "metal_structure": "fcc", "model": "A clean film on a clean face, at 0 K. It is strained to a common cell with at least six of its atoms to a layer, and never to a smaller one or a multiple of that, even where the two lattices match, so it usually meets the face at many different sites. The work of adhesion is the work to part them, or twice the metal's surface energy if that is less. The contact angle follows from it by the Young–Dupré equation.", "method": "r²SCAN+rVV10 with PAW at 450 eV, in the DFT code. The learned potential PET-MAD searched for the face's reconstruction and the film's placing, and DFT relaxed the lowest that it found, with the ceramic's lower half held and the film's outer layers rigid. There is no dipole correction. Each material's crystal and surface energy, and an insulator's band edges, were calculated once beforehand, and aren't among this design's timed runs.", "check_against_measurements": {"summary": "The work of adhesion was compared with published wetting, mostly read at second hand (Harding 1970, Ogino 1973, Li 1992, Gladkikh 2015, and others). Nearly all is of liquid drops, whose works were divided by 0.78, the median ratio of the liquids' measured tensions to the calculated surface energies. On 46 pairs, changes were 0.73 J/m² off, against 0.84 for predicting none, but changes of substrate alone were no better than predicting none, and Fe, Co and Ni on silica came out about 1 J/m² too low. So the least change is supported only for a change of metal. A single contact angle, fitted to all pairs, does better, at 0.60. Pairs that reacted in the laboratory were left out, though some are allowed here, such as Ti on MgO. The angle was not scored, and the height and the barrier are unchecked. Three pairs that were found later, on Y₂O₃ and BaTiO₃, were missed by 0.4 to 0.6 J/m², and leave those figures nearly as they are. Only 16 of the listed crystals were compared, so the rest are unchecked, as are films of Sb, Bi and compounds.", "properties": {"work of adhesion": {"bar": "missed, with an error in a change of 0.73 J/m² where at most 0.45 was allowed, and 73% of signs right where 80% were needed", "least_change_taken_as_resolved": "0.8 J/m²"}}, "failed": {"a work of adhesion's change between two substrates": "an error in a change of 0.68 J/m², against a bar of 0.45 and 0.60 for predicting no change"}}, "work_of_adhesion_J_per_m2": 1.43, "work_to_part_J_per_m2": 1.43, "work_to_part_before_sides_relax_J_per_m2": 1.76, "work_to_part_by_PET_MAD_J_per_m2": 0.95, "contact_angle_degrees": 118, "metal_surface_energy_J_per_m2": 2.67, "ceramic_surface_energy_mean_of_both_faces_J_per_m2": 1.74, "first_layer_above_highest_ceramic_atom_angstrom": 1.96, "first_layer_to_nearest_ceramic_atom": {"Rh–O": {"least_angstrom": 2.03, "mean_angstrom": 2.52}, "Rh–Hf": {"least_angstrom": 2.83, "mean_angstrom": 3.22}}, "area_angstrom2": 76.4, "film_principal_strains": [0.0475, -0.0218], "angle_as_laid_between_film_shortest_in_plane_bond_and_face_shortest_repeat_degrees": 0.0, "k_mesh": [4, 3, 1], "electron_barrier_with_HSE06_edges_eV": 2.42, "ceramic_HSE06_gap_on_its_mesh_eV": 6.36, "barrier_range_over_the_middle_atoms_eV": 0.42, "barrier_definition": "The bulk's HSE06 conduction edge, lined up on the electrostatic potential at the slab's middle atoms, less the slab's r²SCAN+rVV10 Fermi level. The range is the span of those atoms' line-ups. That span is between single sites of a thin, relaxed slab, and isn't the mean's error. In 101 test designs the innermost atoms alone moved the mean by at most about 0.25 eV.", "bulk_HSE06_and_r2SCAN_edges_seconds_on_16_CPUs": 11, "structure_relaxed_by_PET_MAD": {"cell_angstrom": [[3.569, 7.137, 0.0], [-7.137, 7.137, 0.0], [0.0, 0.0, 29.279]], "elements": ["O", "O", "O", "O", "O", "O", "Hf", "Hf", "Hf", "Hf", "Hf", "Hf", "O", "O", "O", "O", "O", "O", "O", "O", "O", "O", "O", "O", "Hf", "Hf", "Hf", "Hf", "Hf", "Hf", "O", "O", "O", "O", "O", "O", "O", "O", "O", "O", "O", "O", "Hf", "Hf", "Hf", "Hf", "Hf", "Hf", "O", "O", "O", "O", "O", "O", "O", "O", "O", "O", "O", "O", "Hf", "Hf", "Hf", "Hf", "Hf", "Hf", "O", "O", "O", "O", "O", "O", "Rh", "Rh", "Rh", "Rh", "Rh", "Rh", "Rh", "Rh", "Rh", "Rh", "Rh", "Rh", "Rh", "Rh", "Rh", "Rh", "Rh", "Rh", "Rh", "Rh", "Rh", "Rh", "Rh", "Rh", "Rh", "Rh", "Rh", "Rh", "Rh", "Rh", "Rh", "Rh", "Rh", "Rh", "Rh", "Rh", "Rh", "Rh", "Rh", "Rh", "Rh", "Rh", "Rh", "Rh", "Rh", "Rh", "Rh", "Rh"], "positions_angstrom": [[-1.844, 3.571, 5.5], [-1.844, 7.14, 5.5], [-1.844, 10.708, 5.5], [-5.413, 7.14, 5.5], [1.724, 3.571, 5.5], [1.724, 7.14, 5.5], [-0.062, 10.708, 6.44], [-3.631, 7.139, 6.44], [-3.631, 10.708, 6.44], [3.506, 7.139, 6.44], [-0.062, 3.571, 6.44], [-0.062, 7.139, 6.44], [-3.628, 5.355, 7.374], [-3.628, 8.924, 7.374], [-3.628, 12.492, 7.374], [-0.059, 1.786, 7.374], [-0.059, 5.355, 7.374], [-0.059, 8.924, 7.374], [-1.828, 3.57, 8.092], [-1.828, 7.139, 8.092], [-1.828, 10.708, 8.092], [-5.396, 7.139, 8.092], [1.741, 3.57, 8.092], [1.741, 7.139, 8.092], [-1.78, 5.355, 9.068], [-1.78, 8.923, 9.068], [-5.349, 5.355, 9.068], [-5.349, 8.923, 9.068], [1.788, 5.355, 9.068], [-1.78, 1.786, 9.068], [-3.569, 5.353, 10.091], [-3.569, 8.922, 10.091], [-3.569, 12.49, 10.091], [0.0, 1.784, 10.091], [-0.0, 5.353, 10.091], [-0.0, 8.922, 10.091], [-1.786, 3.562, 10.693], [-1.78, 7.117, 10.718], [-1.794, 10.714, 10.731], [-5.355, 7.13, 10.797], [1.78, 3.541, 10.733], [1.781, 7.141, 10.737], [-3.559, 3.587, 11.669], [-3.536, 7.108, 11.682], [-3.568, 10.671, 11.701], [-7.152, 7.09, 11.697], [-0.006, 3.47, 11.683], [0.001, 7.095, 11.694], [-3.642, 5.368, 12.726], [-3.502, 8.867, 12.679], [-3.805, 12.473, 12.677], [-0.127, 1.7, 12.729], [-0.05, 5.275, 12.668], [-0.114, 8.929, 12.666], [-1.886, 3.539, 13.285], [-1.771, 7.096, 13.42], [-1.914, 10.772, 13.411], [-5.486, 7.104, 13.665], [1.699, 3.423, 13.41], [1.554, 7.101, 13.456], [-1.738, 5.29, 14.261], [-1.916, 8.937, 14.249], [-1.748, 12.438, 14.526], [-5.556, 8.903, 14.549], [1.765, 5.259, 14.255], [1.576, 8.919, 14.263], [-3.444, 5.106, 15.294], [-3.627, 9.072, 15.262], [-3.662, 12.279, 15.278], [-0.3, 2.0, 15.297], [-0.004, 5.038, 15.223], [-0.158, 9.169, 15.229], [-1.973, 16.552, 17.368], [-0.554, 14.213, 17.348], [0.887, 11.88, 17.224], [-4.611, 16.561, 17.238], [-3.182, 14.234, 17.354], [-1.738, 11.821, 17.356], [-0.215, 9.42, 17.276], [-5.858, 14.218, 17.312], [-0.816, 18.999, 17.221], [0.629, 16.566, 17.214], [2.134, 14.213, 17.308], [-3.536, 19.048, 17.264], [-2.166, 18.224, 19.392], [-0.665, 15.76, 19.483], [0.834, 13.386, 19.466], [-4.851, 18.184, 19.354], [-3.334, 15.794, 19.481], [-1.856, 13.382, 19.47], [-0.358, 10.98, 19.445], [-6.006, 15.817, 19.422], [-4.534, 13.407, 19.467], [-3.054, 10.981, 19.445], [1.997, 15.801, 19.418], [-3.635, 20.548, 19.466], [-2.289, 19.726, 21.592], [-0.802, 17.347, 21.592], [0.684, 14.968, 21.592], [2.172, 12.588, 21.592], [-3.479, 17.347, 21.592], [-1.992, 14.968, 21.592], [-0.505, 12.588, 21.592], [0.982, 10.209, 21.592], [-4.668, 14.968, 21.592], [-3.181, 12.588, 21.592], [-1.694, 10.209, 21.592], [-0.208, 7.83, 21.592], [-2.091, 16.554, 23.779], [-0.604, 14.174, 23.779], [0.883, 11.795, 23.779], [-4.768, 16.554, 23.779], [-3.281, 14.174, 23.779], [-1.794, 11.795, 23.779], [-0.307, 9.416, 23.779], [-5.957, 14.174, 23.779], [-0.902, 18.933, 23.779], [0.585, 16.554, 23.779], [2.072, 14.174, 23.779], [-3.578, 18.933, 23.779]]}, "structure_relaxed_by_DFT": {"cell_angstrom": [[3.569, 7.137, 0.0], [-7.137, 7.137, 0.0], [0.0, 0.0, 29.279]], "elements": ["O", "O", "O", "O", "O", "O", "Hf", "Hf", "Hf", "Hf", "Hf", "Hf", "O", "O", "O", "O", "O", "O", "O", "O", "O", "O", "O", "O", "Hf", "Hf", "Hf", "Hf", "Hf", "Hf", "O", "O", "O", "O", "O", "O", "O", "O", "O", "O", "O", "O", "Hf", "Hf", "Hf", "Hf", "Hf", "Hf", "O", "O", "O", "O", "O", "O", "O", "O", "O", "O", "O", "O", "Hf", "Hf", "Hf", "Hf", "Hf", "Hf", "O", "O", "O", "O", "O", "O", "Rh", "Rh", "Rh", "Rh", "Rh", "Rh", "Rh", "Rh", "Rh", "Rh", "Rh", "Rh", "Rh", "Rh", "Rh", "Rh", "Rh", "Rh", "Rh", "Rh", "Rh", "Rh", "Rh", "Rh", "Rh", "Rh", "Rh", "Rh", "Rh", "Rh", "Rh", "Rh", "Rh", "Rh", "Rh", "Rh", "Rh", "Rh", "Rh", "Rh", "Rh", "Rh", "Rh", "Rh", "Rh", "Rh", "Rh", "Rh"], "positions_angstrom": [[-1.844, 3.571, 5.5], [-1.844, 7.14, 5.5], [-1.844, 10.708, 5.5], [-5.413, 7.14, 5.5], [1.724, 3.571, 5.5], [1.724, 7.14, 5.5], [-0.062, 10.708, 6.44], [-3.631, 7.139, 6.44], [-3.631, 10.708, 6.44], [3.506, 7.139, 6.44], [-0.062, 3.571, 6.44], [-0.062, 7.139, 6.44], [-3.628, 5.355, 7.374], [-3.628, 8.924, 7.374], [-3.628, 12.492, 7.374], [-0.059, 1.786, 7.374], [-0.059, 5.355, 7.374], [-0.059, 8.924, 7.374], [-1.828, 3.57, 8.092], [-1.828, 7.139, 8.092], [-1.828, 10.708, 8.092], [-5.396, 7.139, 8.092], [1.741, 3.57, 8.092], [1.741, 7.139, 8.092], [-1.78, 5.355, 9.068], [-1.78, 8.923, 9.068], [-5.349, 5.355, 9.068], [-5.349, 8.923, 9.068], [1.788, 5.355, 9.068], [-1.78, 1.786, 9.068], [-3.569, 5.353, 10.091], [-3.569, 8.922, 10.091], [-3.569, 12.49, 10.091], [0.0, 1.784, 10.091], [0.0, 5.353, 10.091], [0.0, 8.922, 10.091], [-1.79, 3.566, 10.682], [-1.778, 7.115, 10.695], [-1.795, 10.716, 10.706], [-5.353, 7.135, 10.748], [1.781, 3.541, 10.704], [1.786, 7.142, 10.721], [-3.566, 3.597, 11.695], [-3.538, 7.115, 11.678], [-3.571, 10.675, 11.722], [-7.137, 7.109, 11.71], [-0.003, 3.496, 11.696], [0.005, 7.108, 11.708], [-3.683, 5.385, 12.697], [-3.502, 8.861, 12.651], [-3.781, 12.486, 12.651], [-0.13, 1.729, 12.7], [-0.042, 5.294, 12.653], [-0.094, 8.927, 12.644], [-1.897, 3.569, 13.281], [-1.766, 7.094, 13.393], [-1.914, 10.75, 13.364], [-5.518, 7.12, 13.567], [1.729, 3.445, 13.356], [1.576, 7.112, 13.432], [-1.707, 5.307, 14.296], [-1.923, 8.924, 14.252], [-1.736, 12.45, 14.445], [-5.568, 8.91, 14.495], [1.782, 5.275, 14.249], [1.566, 8.932, 14.259], [-3.459, 5.095, 15.213], [-3.655, 9.071, 15.189], [-3.632, 12.254, 15.204], [-0.294, 2.043, 15.222], [0.031, 4.922, 15.171], [-0.167, 9.286, 15.164], [-1.99, 16.588, 17.271], [-0.565, 14.206, 17.212], [0.889, 11.899, 17.123], [-4.64, 16.557, 17.134], [-3.197, 14.238, 17.218], [-1.736, 11.814, 17.26], [-0.224, 9.431, 17.187], [-5.874, 14.228, 17.199], [-0.821, 19.01, 17.12], [0.628, 16.564, 17.116], [2.127, 14.223, 17.187], [-3.533, 19.03, 17.191], [-2.165, 18.212, 19.315], [-0.676, 15.768, 19.38], [0.823, 13.4, 19.359], [-4.859, 18.181, 19.274], [-3.337, 15.786, 19.381], [-1.866, 13.399, 19.368], [-0.37, 10.996, 19.353], [-6.013, 15.807, 19.324], [-4.545, 13.408, 19.354], [-3.054, 10.991, 19.35], [1.987, 15.794, 19.319], [-3.645, 20.553, 19.36], [-2.298, 19.729, 21.482], [-0.811, 17.35, 21.482], [0.676, 14.971, 21.482], [2.163, 12.592, 21.482], [-3.488, 17.35, 21.482], [-2.001, 14.971, 21.482], [-0.514, 12.592, 21.482], [0.973, 10.213, 21.482], [-4.677, 14.971, 21.482], [-3.19, 12.592, 21.482], [-1.703, 10.213, 21.482], [-0.216, 7.834, 21.482], [-2.1, 16.557, 23.669], [-0.613, 14.178, 23.669], [0.874, 11.799, 23.669], [-4.776, 16.557, 23.669], [-3.29, 14.178, 23.669], [-1.803, 11.799, 23.669], [-0.316, 9.42, 23.669], [-5.966, 14.178, 23.669], [-0.91, 18.936, 23.669], [0.576, 16.557, 23.669], [2.063, 14.178, 23.669], [-3.587, 18.936, 23.669]]}, "run_times": ["search of a film's placings with PET-MAD (120 atoms): 128 s on 16 vCPUs (AMD EPYC).", "r²SCAN+rVV10 relaxation of a slab, 5 runs (48 to 120 atoms): 90 to 710 s each on 16 vCPUs (AMD EPYC, Intel Xeon).", "r²SCAN+rVV10 levels of a slab (120 atoms): 181 s on 16 vCPUs (AMD EPYC)."]}